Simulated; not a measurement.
{"material": "amorphous Y₂O₃", "defect": "electrons trapped by the film itself, singly and as a closed-shell pair", "method": "These results are calculated by density functional theory, in the hybrid HSE06 unless a key names another functional. The film is modelled by 6 periodic cells, with no surface, which were chosen from 12 for a low energy and a wide gap. First the learned potential PET-MAD-S 1.6 quenched them from the melt at about 600 K/ps, with springs to keep hot anions from pairing. r²SCAN then aged each by keeping whichever of over 100 local disturbances lowered it, and r²SCAN+rVV10 relaxed it to zero stress. Plain r²SCAN then relaxed its atoms once more. Each site is one cell, with the deepest trap that was found in it at each charge. A pair can lie elsewhere than a single carrier, or switch several bonds, so U needn't be one trap's. Our plane-wave PAW DFT code relaxed each charge at fixed volume and spin, first in r²SCAN (500 eV) from distorted starts and from the neighbouring charges' structures, and then in HSE06 (450 eV) from the best of those, at the k-point (¼, ¼, ¼), with Γ too for the band edges. Spin–orbit coupling and zero-point motion are left out. Charged cells have Kumagai and Oba's correction, and vertical levels that of Gake et al., both in our own code, with the film's dielectric constants from perturbation theory in r²SCAN, at Γ in one to three of its cells.", "known_error": "In our tests, mostly on vacancies, H and main-group guests in oxides and nitrides, a site's thermodynamic level in HSE06 moved by 0.05 eV in VASP at the same structures (root mean square), by 0.2 in a cell four times as large, and by 0.2 with 60% more starts, which moved a mean of six sites by 0.1. Most hardly moved, and a few by 1 eV or more. Those starts moved HSE06's vertical levels by 0.4 eV, and formation energies in both HSE06 and r²SCAN by 0.2, apart from two sites in Si₃N₄. Where we compared them, HSE06's gaps of such cells lay from about 1.5 eV under measured ones (SiO₂ and AlN) to about 1 over (Nb₂O₅), so whether a level near an edge is in a real film's gap isn't settled.", "check_against_measurements": "In HSE06, eleven vertical levels in amorphous oxides were 0.9 eV from measured absorption, photoemission and detrapping energies (root mean square), which misses our bar of 0.6, though an absorption also has the attraction that these leave out. The error in a change was 1.2 eV, against 2.1 for predicting none. HSE06's thermodynamic levels in two silicate glasses failed against redox potentials in melts: under 80% of pairs were in order, and changes were worse than predicting none. A melt compensates each charge and these cells don't, and the errors follow the defect's charge, by about 1 eV for each unit.", "definitions": "A level is the Fermi level at which two relaxed charges are equal in energy, whatever barrier lies between them. A vertical level keeps the atoms of its first charge, and has no attraction between electron and hole. Each method's edges are its own highest filled and lowest empty levels of the same cell with nothing added. They can be tail states, and they and the film's own traps can lie on the miscoordinated atoms that a fast quench leaves. U is the level at which a charge gains an electron less that at which it loses one. A carrier counts as spread if under about half of it lies in a sphere of 15 atoms' volume. So small a cell can't hold a shallow, hydrogen-like state. A state with no unpaired electron is spin-restricted. Each method has its own state of each charge, which is the lowest that it found, except that one with a spread carrier has to be 0.7 eV lower to count. Charges that weren't tried can be lower, as the film itself can trap further carriers. A bond is any contact within 0.45 Å of the covalent radii's sum that no third atom bridges at over 80°. An atom's spin or share is that in its Voronoi cell.", "charges_tried": ["0", "−1", "−2"], "site": "1 of 6", "the_host_cells_atoms_by_number_of_bonds_in_r2scan": {"O": {"3": 5, "4": 50, "5": 8}, "Y": {"5": 7, "6": 25, "7": 10}}, "structure_before_relaxing_made_from_the_r2scan_host": {"lattice_angstrom": [[11.447, -0.63, -0.244], [-0.638, 11.466, -0.022], [-0.244, -0.023, 11.673]], "positions_angstrom": {"O1": [-1.3, 8.05, 9.41], "O2": [4.0, 6.81, 1.07], "O3": [8.8, 2.86, 5.85], "O4": [5.78, 7.63, 10.73], "O5": [1.81, 8.59, 10.9], "O6": [0.43, 0.44, 5.36], "O7": [6.65, 5.48, 5.06], "O8": [5.07, 10.52, 9.45], "O9": [8.83, 3.55, 8.6], "O10": [-0.7, 9.16, 1.56], "O11": [3.19, 5.46, 10.07], "O12": [2.24, 10.98, 5.9], "O13": [8.28, -0.29, 6.14], "O14": [6.26, 0.09, 3.66], "O15": [3.52, 0.38, 0.17], "O16": [0.03, 3.44, 5.48], "O17": [-0.06, -0.43, 8.0], "O18": [3.64, 8.21, 5.31], "O19": [1.57, 3.21, 3.0], "O20": [1.84, 8.87, 2.62], "O21": [0.8, 0.23, 2.47], "O22": [4.72, 2.77, 2.0], "O23": [3.01, 5.08, 6.77], "O24": [7.94, 8.95, 0.89], "O25": [8.37, 0.71, 9.54], "O26": [5.53, 4.9, 7.53], "O27": [2.99, 2.26, 8.83], "O28": [9.39, 0.52, 3.33], "O29": [6.64, 1.1, 11.92], "O30": [5.51, 8.12, 3.34], "O31": [0.7, 2.22, -0.08], "O32": [1.08, 6.11, 1.84], "O33": [-0.35, 8.97, 4.67], "O34": [5.81, 2.56, 5.43], "O35": [0.27, 5.18, 10.81], "O36": [4.89, 10.85, 6.35], "O37": [9.27, 5.97, 3.02], "O38": [9.59, -0.06, 0.45], "O39": [6.35, 5.49, 1.85], "O40": [11.61, 1.63, 8.48], "O41": [9.11, 3.28, -0.02], "O42": [0.09, 5.55, 8.01], "O43": [2.23, 10.83, 8.69], "O44": [5.15, 9.82, 0.6], "O45": [5.81, 1.82, 8.56], "O46": [5.98, 4.23, 10.79], "O47": [6.59, 8.0, 6.32], "O48": [10.36, 3.0, 2.43], "O49": [-0.21, 10.53, -0.76], "O50": [1.36, 8.22, 7.58], "O51": [3.91, 5.42, 4.12], "O52": [2.92, 2.34, 5.83], "O53": [8.22, 9.22, 4.02], "O54": [7.69, 6.01, 8.68], "O55": [8.14, 9.51, 9.65], "O56": [3.49, 0.3, 3.05], "O57": [7.76, 3.11, 3.06], "O58": [9.33, 6.18, -0.13], "O59": [0.42, 6.11, 4.71], "O60": [4.09, 7.62, 8.34], "O61": [9.28, 5.51, 5.91], "O62": [2.62, 3.92, 0.46], "O63": [9.37, 8.07, 6.42], "Y64": [1.16, 10.48, 4.11], "Y65": [1.22, 10.2, 0.86], "Y66": [7.77, 1.39, 4.68], "Y67": [0.34, 4.14, 1.16], "Y68": [1.62, 0.89, 7.28], "Y69": [4.86, 6.48, 6.02], "Y70": [3.28, 9.46, 7.07], "Y71": [6.36, 11.52, 7.91], "Y72": [11.13, 6.74, 6.16], "Y73": [5.57, 5.92, 9.46], "Y74": [9.8, 5.29, 9.64], "Y75": [4.41, 0.82, 4.96], "Y76": [7.59, 4.46, 6.9], "Y77": [2.62, 1.95, 1.62], "Y78": [8.35, 4.93, 1.28], "Y79": [1.99, 4.41, 4.89], "Y80": [5.32, 0.27, 1.66], "Y81": [4.69, 4.58, 0.61], "Y82": [-2.12, 10.66, 2.46], "Y83": [8.75, 1.7, 1.48], "Y84": [0.02, 1.93, 3.84], "Y85": [0.39, 9.52, 9.13], "Y86": [10.55, 3.02, 7.24], "Y87": [8.13, 7.09, 4.72], "Y88": [9.85, 4.14, 4.25], "Y89": [2.1, 6.53, 0.02], "Y90": [10.53, 0.22, 10.05], "Y91": [3.43, 7.42, 3.22], "Y92": [7.4, 2.61, 10.11], "Y93": [9.57, 10.1, 5.76], "Y94": [6.12, 7.79, 1.3], "Y95": [7.08, 10.56, -0.57], "Y96": [2.21, 6.3, 8.28], "Y97": [4.32, 3.16, 7.29], "Y98": [4.16, 0.7, 9.82], "Y99": [1.54, 3.42, 10.1], "Y100": [4.05, 8.82, 10.4], "Y101": [8.08, 8.0, 8.1], "Y102": [6.09, 9.63, 4.83], "Y103": [5.78, 4.07, 3.63], "Y104": [9.33, 8.27, 11.15], "Y105": [-0.12, 7.55, 2.96]}}, "gap_in_hse06_ev": 5.4, "gap_in_r2scan_ev": 4.39, "levels": [{"charges": "0/−1", "above_valence_edge_in_hse06_ev": 4.67, "below_conduction_edge_in_hse06_ev": 0.73, "above_valence_edge_in_r2scan_ev": 3.8}, {"charges": "−1/−2", "above_valence_edge_in_hse06_ev": 4.72, "below_conduction_edge_in_hse06_ev": 0.69, "above_valence_edge_in_r2scan_ev": 3.95}, {"charges": "0/−2", "above_valence_edge_in_hse06_ev": 4.7, "below_conduction_edge_in_hse06_ev": 0.71, "above_valence_edge_in_r2scan_ev": 3.88}], "vertical_levels": [{"from_charge": "−1", "to_charge": "0", "above_valence_edge_in_hse06_ev": 3.29, "below_conduction_edge_in_hse06_ev": 2.12}, {"from_charge": "−1", "to_charge": "−2", "above_valence_edge_in_hse06_ev": 5.84, "below_conduction_edge_in_hse06_ev": -0.44, "notes_on_hse06": ["Here it lies within the conduction band."]}, {"from_charge": "−2", "to_charge": "−1", "above_valence_edge_in_hse06_ev": 3.62, "below_conduction_edge_in_hse06_ev": 1.78}], "u_by_charge_in_hse06_ev": {"−1": 0.04}, "states_in_hse06": [{"charge": "0", "unpaired_electrons": 0, "lowest_of_the_charges_tried_at_fermi_levels": "below 4.67 eV", "unpaired_electrons_tried_in_either_method": [0], "starts": {"HSE06": 1, "r²SCAN": 2}, "largest_force_ev_per_angstrom": 0.028}, {"charge": "−1", "unpaired_electrons": 1, "carriers": "bound", "lowest_of_the_charges_tried_at_fermi_levels": "above 4.67 eV and below 4.72 eV", "correction_included_in_hse06_ev": 0.08, "atoms_with_most_spin": [{"atom": "Y98", "spin": 0.22, "bonds": "O at 2.19, O at 2.21, O at 2.29, O at 2.32, O at 2.38 Å"}, {"atom": "Y99", "spin": 0.16, "bonds": "O at 2.21, O at 2.27, O at 2.31, O at 2.31, O at 2.32, O at 2.53 Å"}, {"atom": "Y81", "spin": 0.14, "bonds": "O at 2.19, O at 2.22, O at 2.24, O at 2.29, O at 2.48, O at 2.65 Å"}], "other_minima": [{"uncorrected_energy_over_this_in_hse06_ev": 0.54, "unpaired_electrons": 1}, {"uncorrected_energy_over_this_in_hse06_ev": 0.64, "unpaired_electrons": 1}], "unpaired_electrons_tried_in_either_method": [1], "starts": {"HSE06": 6, "r²SCAN": 13}, "largest_force_ev_per_angstrom": 0.006, "relaxed_positions_of_atoms_that_moved_over_0.15_angstrom": {"O15": [3.51, 0.18, 0.22], "O27": [2.95, 2.19, 8.66], "O32": [0.86, 6.13, 1.71], "O46": [6.23, 4.38, 10.9], "O62": [2.54, 4.12, 0.57], "Y99": [1.7, 3.37, 10.13]}}, {"charge": "−2", "unpaired_electrons": 0, "carriers": "bound", "lowest_of_the_charges_tried_at_fermi_levels": "above 4.72 eV", "correction_included_in_hse06_ev": 0.28, "shortest_new_or_shortened_unbridged_contacts_between_the_films_cations": ["Y81–Y98 at 3.95 Å"], "trapped_pairs": [{"what": "a pair of electrons", "mainly_on": [{"atom": "Y98", "share": 0.21, "bonds": "O at 2.21, O at 2.23, O at 2.31, O at 2.37, O at 2.38, Y at 3.96 Å"}, {"atom": "Y81", "share": 0.2, "bonds": "O at 2.18, O at 2.20, O at 2.24, O at 2.38, O at 2.59, Y at 3.96 Å"}, {"atom": "Y99", "share": 0.11, "bonds": "O at 2.20, O at 2.25, O at 2.30, O at 2.32, O at 2.40, O at 2.58 Å"}, {"atom": "Y77", "share": 0.11, "bonds": "O at 2.10, O at 2.27, O at 2.32, O at 2.33, O at 2.38, O at 2.83 Å"}]}], "unpaired_electrons_tried_in_either_method": [0], "starts": {"HSE06": 1, "r²SCAN": 17}, "largest_force_ev_per_angstrom": 0.017, "relaxed_positions_of_atoms_that_moved_over_0.15_angstrom": {"O2": [3.91, 7.48, 0.99], "O5": [1.93, 7.98, 10.28], "O11": [3.42, 5.22, 10.06], "O15": [3.71, -0.56, 0.0], "O18": [3.86, 8.41, 5.24], "O22": [4.72, 2.69, 2.17], "O27": [2.97, 2.15, 8.62], "O30": [5.72, 8.0, 3.35], "O31": [0.89, 2.13, 0.0], "O32": [0.91, 6.13, 1.65], "O35": [0.4, 5.04, 10.66], "O39": [6.18, 5.39, 1.72], "O44": [5.48, 9.88, 0.76], "O46": [6.39, 4.36, 10.84], "O49": [-0.06, 10.43, -0.74], "O50": [1.38, 8.23, 7.41], "O55": [8.3, 9.51, 9.69], "O56": [3.39, 0.23, 2.87], "O60": [4.12, 7.48, 8.09], "O62": [2.66, 4.12, 0.63], "Y65": [1.18, 10.31, 1.08], "Y78": [8.24, 4.91, 1.1], "Y81": [4.82, 4.0, 0.35], "Y89": [2.3, 6.31, 0.04], "Y90": [10.59, 0.07, 9.91], "Y91": [3.55, 7.55, 3.22], "Y96": [2.21, 6.38, 8.41], "Y99": [1.76, 3.25, 10.15], "Y100": [3.92, 8.99, 10.79]}}]}